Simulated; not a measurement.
{"formula": "SrV10O15", "space_group": "Cmce", "property": "magnetic ordering temperature, exchange couplings and magnons", "method": {"name": "r²SCAN linear response, with a classical Monte Carlo", "program": "The DFT code and UppASD 6.0.2"}, "notes": ["These values belong to the calculated collinear order, which may well not be the real one, and another order would have others.", "The spins are turned slightly, with all the electrons free to relax, and the energy is mapped on E = −Σ J e·e over pairs of unit vectors, so a positive J favours parallel spins.", "The response leaves out the U with which the crystal was relaxed.", "The model leaves out anisotropy, which can hold a collinear order against a small gain.", "The Curie–Weiss temperature is much rougher than an ordering temperature, and can have the wrong sign where couplings compete.", "A coupling's neighbours are the number of such pairs that an atom of its first site has, on average.", "An element's sites are numbered as they come in the structure.", "The remaining notes are on the crystal's structure and ground state.", "In our tests on oxides, the gap in r²SCAN with a U missed measured ones by 0.5 eV on average, and was about as often too wide as too narrow.", "r²SCAN+U can choose the wrong magnetic order, or give one to a crystal that really has none."], "caution": "Some of these results are doubtful; see the notes after them.", "structure": {"cell": {"a": 11.558, "b": 10.16, "c": 9.466}, "sites": [["Sr", "4a", 0, 0, 0], ["V", "8f", 0, 0.1785, 0.3692], ["V", "16g", 0.1246, 0.0853, 0.6431], ["V", "16g", 0.2444, 0.1661, 0.118], ["O", "4b", 0.5, 0, 0], ["O", "8d", 0.2587, 0, 0], ["O", "8e", 0.25, 0.3226, 0.25], ["O", "8f", 0, 0.1523, 0.7608], ["O", "16g", 0.122, 0.2612, 0.0047], ["O", "16g", 0.1252, 0.0875, 0.2561]], "relaxed_in": "r²SCAN+U (U = 1 eV on V)", "starting_structure": "a measured one from the Crystallography Open Database"}, "values": {"neel_temperature_K": null, "mean_field_temperature_K": null, "curie_weiss_temperature_K": -284, "model_keeps_the_order": false, "magnon_bandwidth_meV": null, "mean_spins_with_what_they_induce_μB": {"V1": 1.97, "V2": 1.9, "V3": 2.15}, "chief_couplings": [{"pair": "V3–V3", "distance_Å": 2.5, "neighbours": 1, "spins": "parallel", "J_meV": 51.3}, {"pair": "V3–V3", "distance_Å": 2.81, "neighbours": 1, "spins": "opposed", "J_meV": -72.2}, {"pair": "V3–V3", "distance_Å": 4.05, "neighbours": 1, "spins": "parallel", "J_meV": -13.5}, {"pair": "V2–V2", "distance_Å": 2.88, "neighbours": 1, "spins": "opposed", "J_meV": -29.1}, {"pair": "V2–V3", "distance_Å": 2.89, "neighbours": 1, "spins": "opposed", "J_meV": -38.5}, {"pair": "V2–V3", "distance_Å": 2.98, "neighbours": 1, "spins": "parallel", "J_meV": 6.5}, {"pair": "V1–V3", "distance_Å": 2.96, "neighbours": 1, "spins": "opposed", "J_meV": -4.8}, {"pair": "V1–V3", "distance_Å": 2.96, "neighbours": 1, "spins": "parallel", "J_meV": -1.8}, {"pair": "V1–V2", "distance_Å": 3.04, "neighbours": 2, "spins": "half opposed", "J_meV": -13.6}, {"pair": "V1–V2", "distance_Å": 3.52, "neighbours": 1, "spins": "parallel", "J_meV": 17.3}, {"pair": "V1–V2", "distance_Å": 3.52, "neighbours": 1, "spins": "opposed", "J_meV": 12.3}]}, "ground_state": {"method": "r²SCAN+U", "program": "dft", "energy_above_hull_meV_per_atom": 0, "magnetic_order": "antiferromagnetic", "kind_of_order_is_decided_in_this_method": false}, "notes_on_the_results": {"notes": ["In this calculation it is an insulator, with a gap of 0.47 eV. That is judged on a k-mesh, between whose points so narrow a gap may close. The moment on O2 (0.11 μB) counts as induced, and not as a spin. Induced moments are by Hirshfeld's partitioning.", "All of one atom's couplings add up to: V1 +15.9, V2 +80.1, V3 +161 meV. In such a sum each counts as positive where it favours this order. The model fades them out between 7 and 14 Å, and each sum is of the faded ones, though the chief couplings are given whole. Pairs that the crystal's symmetry relates have different couplings in this order, which no Heisenberg model on a rigid lattice would give. The couplings are therefore averaged, and then add up to: V1 +2.26, V2 +75.2, V3 +159 meV. In the model, parallel spins lie 83 meV per spin above this order, with the structure held.", "Cooled in UppASD, the model ends in a spiral or canted state, 2.7 meV per spin below this order. That gain is 5.4% of the cooled state's energy. In that state the V1–V2 pairs at 3.04 Å that are parallel in this order have a mean cosine of −0.41, and the V1–V2 pairs at 3.52 Å that are opposed in this order have a mean cosine of +0.41. That is for the averaged couplings. With those that were calculated, a small turn lowers this order's energy.", "In a classical Monte Carlo (UppASD) the cooled state orders at 158 K, against 584 K in mean field. Since that state isn't the collinear order that was calculated, neither of its temperatures is given as a value. Couplings from small turns may not hold so far from the calculated order, so they suggest only that turning some spins would lower it.", "The response is on a k-mesh of 60 points, with a smearing of 0.05 eV.", "With the same couplings, quantum spins that all had one S would have mean-field and Curie–Weiss temperatures (S + 1)/S times as large as these classical ones. But the model's moments differ in size, and if the real spins do too, no such factor holds.", "The remaining notes are on the crystal's structure and ground state.", "The magnetic order is undecided, since the lowest states are too close to rank with confidence.", "In its magnetic order, a distortion strains the crystal by up to 0.3% and shifts atoms by up to 0.01 Å, which is averaged out in the structure that is given."]}, "run_times": {"this_property": ["r²SCAN single point (52 atoms, 36 k-points, spin-polarised, light settings): 59 s on 16 vCPUs (AMD EPYC).", "r²SCAN single point with exchange couplings (52 atoms, 60 k-points, spin-polarised): 6.5 min on 60 vCPUs (Intel Xeon).", "UppASD, classical Heisenberg Monte Carlo temperature scan with the model's ground state (20 spins and 4,118 couplings per cell, supercells of some thousands of spins): 3.9 min on 2 vCPUs (AMD EPYC).", "Together these used 6.9 vCPU-hours."]}}